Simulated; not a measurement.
{"formula": "RbPbIF2", "space_group": "Cmcm", "property": "electric field gradients and quadrupole couplings", "method": {"name": "r²SCAN", "program": "dft", "known_error": "In our tests on 74 crystals, 83 quadrupole couplings of various elements lay typically 10% from the measured ones, and within 25% four times in five, though small ones can be far off."}, "notes": ["The gradients are for atoms at rest. Vzz is the tensor's principal value of largest size. A coupling is the size of eQVzz/h, for the isotope's tabulated quadrupole moment Q (Stone, IAEA, INDC(NDS)-0833, 2021).", "Spin–orbit coupling is left out, which can move the gradients at and beside Pb and I. In our tests it moved some heavy elements' by next to nothing, and Bi's in Bi₂Se₃ by over half.", "We haven't compared a gradient at Pb with measurement, so the known error doesn't cover it.", "The remaining notes are on the crystal's structure and ground state.", "Without spin–orbit coupling, the gap in r²SCAN of a halide of Tl or Pb is typically about 10% too narrow.", "With spin–orbit coupling a gap in r²SCAN is usually too narrow, so it needn't be nearer the real one than the gap without."], "caution": "Some of these results are doubtful; see the notes after them.", "structure": {"cell": {"a": 6.468, "b": 13.641, "c": 6.054}, "sites": [["Rb", "4c", 0, 0.1015, 0.25], ["Pb", "4c", 0, 0.4087, 0.25], ["I", "4c", 0, 0.7539, 0.25], ["F", "8e", 0.2932, 0, 0]], "relaxed_in": "r²SCAN", "starting_structure": "a calculated one from the Open Quantum Materials Database"}, "values": {"sites": {"Rb": {"Vzz_1e21_V_per_m2": 3.14, "asymmetry": 0.68, "isotope": "87Rb", "quadrupole_coupling_size_MHz": 10.1, "highest_NQR_line_MHz": 5.44}, "Pb": {"Vzz_1e21_V_per_m2": 8.45, "asymmetry": 0.35}, "I": {"Vzz_1e21_V_per_m2": -1.46, "asymmetry": 0.93, "Vzz_axis": "along c", "isotope": "127I", "quadrupole_coupling_size_MHz": 24.3, "highest_NQR_line_MHz": 6.5}, "F": {"Vzz_1e21_V_per_m2": 5.11, "asymmetry": 0.59}}}, "ground_state": {"method": "r²SCAN", "program": "dft", "energy_above_hull_meV_per_atom": 0, "magnetic_order": "none"}, "notes_on_the_results": {"notes": ["By Löwdin's projections, I's p orbital along the axis of Vzz holds 1.86 electrons, and the two across it 1.86 each on average. These counts move charge from anions to cations, so they compare only between sites with like neighbours, and to about 0.03 electron. In our tests an imbalance of under 0.2 electron followed the gradient poorly.", "Where the asymmetry is near 1, Vzz's sign and axis say little."]}, "run_times": {"this_property": ["r²SCAN single point with electric field gradients (10 atoms, 144 k-points): 29 s on 4 vCPUs (Intel Xeon).", "r²SCAN single point (10 atoms, 144 k-points): 29 s on 4 vCPUs (Intel Xeon).", "Together these used 3.9 vCPU-minutes."]}}